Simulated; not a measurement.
{"material": "amorphous B₀.₉Al₀.₁O₁.₂₉N₀.₁₄ on GaN", "family": "amorphous insulators on GaN and silicon carbide", "design": {"channel": "GaN", "host": "B", "guest": "Al", "share": 0.1, "nitrogen": 0.1}, "what": "one periodic stack of amorphous B₀.₉Al₀.₁O₁.₂₉N₀.₁₄ and GaN(0001), with two interfaces", "formula": "Al6Ga120B53H18N129O84", "method": "Quenched from the melt with the learned potential PET-MAD, and partly relaxed in r²SCAN with the channel's inner planes held. The barriers use this stack's line-up, HSE06 edges for the channel, and dielectric-dependent PBE0 edges for the vibrating glass. The channel is two mirrored halves, whose backs are capped with hydrogen and face each other across a gap.", "check_against_measurements": {"summary": "Barriers for holes were compared with 18 photoemission values from three groups, mostly of simple oxides on GaN. A change of insulator within one group's values was 0.63 eV off, against 1.03 eV for predicting no change, but among the metal oxides alone it was hardly better than predicting no change. Barriers for electrons failed the same check (1.6 eV off, no better than no change), and oxynitrides, the interface's own dipole and the other properties are unchecked.", "properties": {"barrier for holes": {"bar": "missed, with an error in a change of 0.63 eV, where 0.5 was allowed and predicting no change gives 1.03", "least_change_taken_as_resolved": "0.65 eV"}}, "failed": {"barrier for electrons": "an error in a change of 1.63 eV, against a bar of 0.50 and 1.60 for predicting no change"}}, "known_limit": "Against 12 measured cases on GaN and SiC, ten of this method's conduction edges were within about 0.8 eV, as often high as low. MgO's was about 3 eV too low, and that of an oxide of Al and Ti 1.5 eV too high. So a change in the barrier for electrons between insulators was no better than predicting none.", "caveats": ["By our own rule, a cell is partly crystallised if its cations' strongest Bragg peak is over half a perfect crystal's. Glassy ones have 0.15 to 0.4 of it, and some lie between.", "The hybrid's gaps of these glasses can miss those of real films by about 2 eV either way. Silica's is 9.9 eV against a measured 8.9 (Afanas'ev and Stesmans, 2000), and MgO's barriers on GaN are 2.3 eV for holes and 0.1 for electrons, against a measured 1.2 and 2.8 (Supardan and colleagues, 2019)."], "quench_ps": 13.8, "partly_crystallised": false, "strongest_bragg_peak_of_the_cations": 0.134, "barriers_ev": {"electrons": 6.102, "holes": -0.315}, "r2scan_gap_at_one_k_point_ev": 0.075, "largest_force_left_ev_angstrom": 0.042, "structure_from_learned_potential": {"lattice_angstrom": [[9.567, 5.524, 0.0], [-9.567, 5.524, 0.0], [0.0, 0.0, 48.26]], "sites_fractional": [["Ga", 0.0, 0.5026, 0.5763], ["Ga", 0.1586, 0.826, 0.5796], ["Ga", 0.9878, 0.9949, 0.5775], ["Ga", 0.1662, 0.3265, 0.5818], ["Ga", 0.3344, 0.6711, 0.5815], ["Ga", 0.3246, 0.1589, 0.5778], ["Ga", 0.5054, 0.5098, 0.5896], ["Ga", 0.6677, 0.8389, 0.5804], ["Ga", 0.4904, 0.9962, 0.5774], ["Ga", 0.6648, 0.3339, 0.5821], ["Ga", 0.8264, 0.6635, 0.5816], ["Ga", 0.8337, 0.1736, 0.5785], ["N", 0.1688, 0.6657, 0.5662], ["N", 0.3244, 0.9941, 0.5652], ["N", 0.1602, 0.1618, 0.5667], ["N", 0.3343, 0.4992, 0.5722], ["N", 0.4998, 0.8343, 0.5672], ["N", 0.4953, 0.3354, 0.5714], ["N", 0.661, 0.6673, 0.5689], ["N", 0.8296, 0.0071, 0.5659], ["N", 0.6618, 0.1647, 0.5682], ["N", 0.8296, 0.4979, 0.5675], ["N", 0.993, 0.8294, 0.5677], ["N", 0.0045, 0.3347, 0.5678], ["Ga", 0.1684, 0.6675, 0.5263], ["Ga", 0.3318, 0.999, 0.5257], ["Ga", 0.1657, 0.1663, 0.5265], ["Ga", 0.335, 0.5003, 0.5292], ["Ga", 0.5003, 0.833, 0.5269], ["Ga", 0.5002, 0.3357, 0.5287], ["Ga", 0.665, 0.6659, 0.5283], ["Ga", 0.8322, 0.0003, 0.5261], ["Ga", 0.6661, 0.1668, 0.527], ["Ga", 0.832, 0.5, 0.527], ["Ga", 0.9989, 0.832, 0.5271], ["Ga", 0.0015, 0.3331, 0.5267], ["N", 0.0, 0.5, 0.5143], ["N", 0.1667, 0.8333, 0.5143], ["N", 0.0, 0.0, 0.5143], ["N", 0.1667, 0.3333, 0.5143], ["N", 0.3333, 0.6667, 0.5143], ["N", 0.3333, 0.1667, 0.5143], ["N", 0.5, 0.5, 0.5143], ["N", 0.6667, 0.8333, 0.5143], ["N", 0.5, 0.0, 0.5143], ["N", 0.6667, 0.3333, 0.5143], ["N", 0.8333, 0.6667, 0.5143], ["N", 0.8333, 0.1667, 0.5143], ["Ga", 0.0, 0.5, 0.4738], ["Ga", 0.1667, 0.8333, 0.4738], ["Ga", 0.0, 0.0, 0.4738], ["Ga", 0.1667, 0.3333, 0.4738], ["Ga", 0.3333, 0.6667, 0.4738], ["Ga", 0.3333, 0.1667, 0.4738], ["Ga", 0.5, 0.5, 0.4738], ["Ga", 0.6667, 0.8333, 0.4738], ["Ga", 0.5, 0.0, 0.4738], ["Ga", 0.6667, 0.3333, 0.4738], ["Ga", 0.8333, 0.6667, 0.4738], ["Ga", 0.8333, 0.1667, 0.4738], ["N", 0.1667, 0.6667, 0.4605], ["N", 0.3333, 1.0, 0.4605], ["N", 0.1667, 0.1667, 0.4605], ["N", 0.3333, 0.5, 0.4605], ["N", 0.5, 0.8333, 0.4605], ["N", 0.5, 0.3333, 0.4605], ["N", 0.6667, 0.6667, 0.4605], ["N", 0.8333, 1.0, 0.4605], ["N", 0.6667, 0.1667, 0.4605], ["N", 0.8333, 0.5, 0.4605], ["N", 0.0, 0.8333, 0.4605], ["N", 1.0, 0.3333, 0.4605], ["Ga", 0.1667, 0.6667, 0.4199], ["Ga", 0.3333, 1.0, 0.4199], ["Ga", 0.1667, 0.1667, 0.4199], ["Ga", 0.3333, 0.5, 0.4199], ["Ga", 0.5, 0.8333, 0.4199], ["Ga", 0.5, 0.3333, 0.4199], ["Ga", 0.6667, 0.6667, 0.4199], ["Ga", 0.8333, 1.0, 0.4199], ["Ga", 0.6667, 0.1667, 0.4199], ["Ga", 0.8333, 0.5, 0.4199], ["Ga", 0.0, 0.8333, 0.4199], ["Ga", 1.0, 0.3333, 0.4199], ["N", 0.0, 0.5, 0.4067], ["N", 0.1667, 0.8333, 0.4067], ["N", 0.0, 0.0, 0.4067], ["N", 0.1667, 0.3333, 0.4067], ["N", 0.3333, 0.6667, 0.4067], ["N", 0.3333, 0.1667, 0.4067], ["N", 0.5, 0.5, 0.4067], ["N", 0.6667, 0.8333, 0.4067], ["N", 0.5, 0.0, 0.4067], ["N", 0.6667, 0.3333, 0.4067], ["N", 0.8333, 0.6667, 0.4067], ["N", 0.8333, 0.1667, 0.4067], ["Ga", 0.0, 0.5, 0.3661], ["Ga", 0.1667, 0.8333, 0.3661], ["Ga", 0.0, 0.0, 0.3661], ["Ga", 0.1667, 0.3333, 0.3661], ["Ga", 0.3333, 0.6667, 0.3661], ["Ga", 0.3333, 0.1667, 0.3661], ["Ga", 0.5, 0.5, 0.3661], ["Ga", 0.6667, 0.8333, 0.3661], ["Ga", 0.5, 0.0, 0.3661], ["Ga", 0.6667, 0.3333, 0.3661], ["Ga", 0.8333, 0.6667, 0.3661], ["Ga", 0.8333, 0.1667, 0.3661], ["N", 0.1667, 0.6667, 0.3529], ["N", 0.3333, 1.0, 0.3529], ["N", 0.1667, 0.1667, 0.3529], ["N", 0.3333, 0.5, 0.3529], ["N", 0.5, 0.8333, 0.3529], ["N", 0.5, 0.3333, 0.3529], ["N", 0.6667, 0.6667, 0.3529], ["N", 0.8333, 1.0, 0.3529], ["N", 0.6667, 0.1667, 0.3529], ["N", 0.8333, 0.5, 0.3529], ["N", 0.0, 0.8333, 0.3529], ["N", 1.0, 0.3333, 0.3529], ["H", 0.3333, 1.0, 0.3317], ["H", 0.1667, 0.1667, 0.3317], ["H", 0.3333, 0.5, 0.3317], ["H", 0.5, 0.8333, 0.3317], ["H", 0.6667, 0.6667, 0.3317], ["H", 0.6667, 0.1667, 0.3317], ["H", 0.8333, 0.5, 0.3317], ["H", 0.0, 0.8333, 0.3317], ["H", 1.0, 0.3333, 0.3317], ["Ga", 0.9961, 0.4923, 0.9996], ["Ga", 0.1647, 0.8284, 0.0007], ["Ga", 0.9996, 0.9966, 0.0018], ["Ga", 0.1652, 0.3371, 0.0014], ["Ga", 0.3264, 0.6701, 0.0001], ["Ga", 0.3333, 0.1682, 0.0013], ["Ga", 0.4893, 0.4947, 0.0001], ["Ga", 0.666, 0.8249, 0.9983], ["Ga", 0.503, 0.9987, 0.0071], ["Ga", 0.6567, 0.3241, 0.999], ["Ga", 0.8313, 0.6631, 0.9996], ["Ga", 0.8426, 0.1578, 0.0011], ["N", 0.158, 0.6621, 0.0139], ["N", 0.3341, 0.9989, 0.0135], ["N", 0.1668, 0.1688, 0.013], ["N", 0.3292, 0.5058, 0.0139], ["N", 0.5009, 0.8302, 0.013], ["N", 0.4969, 0.3325, 0.0139], ["N", 0.6613, 0.6578, 0.0124], ["N", 0.8291, 0.9869, 0.0144], ["N", 0.6738, 0.1642, 0.0124], ["N", 0.8268, 0.4909, 0.0115], ["N", 0.0013, 0.8313, 0.0136], ["N", 0.9978, 0.3295, 0.0147], ["Ga", 0.1652, 0.6656, 0.0541], ["Ga", 0.3319, 0.9997, 0.0548], ["Ga", 0.1666, 0.1675, 0.0541], ["Ga", 0.3331, 0.5009, 0.0541], ["Ga", 0.5006, 0.8309, 0.0544], ["Ga", 0.5002, 0.3341, 0.0541], ["Ga", 0.6662, 0.6655, 0.0533], ["Ga", 0.8323, 0.9977, 0.0543], ["Ga", 0.6698, 0.1687, 0.0543], ["Ga", 0.8328, 0.4989, 0.053], ["Ga", 0.9999, 0.8327, 0.0541], ["Ga", 0.0002, 0.3335, 0.0545], ["N", 0.0, 0.5, 0.0671], ["N", 0.1667, 0.8333, 0.0671], ["N", 0.0, 0.0, 0.0671], ["N", 0.1667, 0.3333, 0.0671], ["N", 0.3333, 0.6667, 0.0671], ["N", 0.3333, 0.1667, 0.0671], ["N", 0.5, 0.5, 0.0671], ["N", 0.6667, 0.8333, 0.0671], ["N", 0.5, 0.0, 0.0671], ["N", 0.6667, 0.3333, 0.0671], ["N", 0.8333, 0.6667, 0.0671], ["N", 0.8333, 0.1667, 0.0671], ["Ga", 0.0, 0.5, 0.1076], ["Ga", 0.1667, 0.8333, 0.1076], ["Ga", 0.0, 0.0, 0.1076], ["Ga", 0.1667, 0.3333, 0.1076], ["Ga", 0.3333, 0.6667, 0.1076], ["Ga", 0.3333, 0.1667, 0.1076], ["Ga", 0.5, 0.5, 0.1076], ["Ga", 0.6667, 0.8333, 0.1076], ["Ga", 0.5, 0.0, 0.1076], ["Ga", 0.6667, 0.3333, 0.1076], ["Ga", 0.8333, 0.6667, 0.1076], ["Ga", 0.8333, 0.1667, 0.1076], ["N", 0.1667, 0.6667, 0.1209], ["N", 0.3333, 1.0, 0.1209], ["N", 0.1667, 0.1667, 0.1209], ["N", 0.3333, 0.5, 0.1209], ["N", 0.5, 0.8333, 0.1209], ["N", 0.5, 0.3333, 0.1209], ["N", 0.6667, 0.6667, 0.1209], ["N", 0.8333, 1.0, 0.1209], ["N", 0.6667, 0.1667, 0.1209], ["N", 0.8333, 0.5, 0.1209], ["N", 0.0, 0.8333, 0.1209], ["N", 1.0, 0.3333, 0.1209], ["Ga", 0.1667, 0.6667, 0.1614], ["Ga", 0.3333, 1.0, 0.1614], ["Ga", 0.1667, 0.1667, 0.1614], ["Ga", 0.3333, 0.5, 0.1614], ["Ga", 0.5, 0.8333, 0.1614], ["Ga", 0.5, 0.3333, 0.1614], ["Ga", 0.6667, 0.6667, 0.1614], ["Ga", 0.8333, 1.0, 0.1614], ["Ga", 0.6667, 0.1667, 0.1614], ["Ga", 0.8333, 0.5, 0.1614], ["Ga", 0.0, 0.8333, 0.1614], ["Ga", 1.0, 0.3333, 0.1614], ["N", 0.0, 0.5, 0.1747], ["N", 0.1667, 0.8333, 0.1747], ["N", 0.0, 0.0, 0.1747], ["N", 0.1667, 0.3333, 0.1747], ["N", 0.3333, 0.6667, 0.1747], ["N", 0.3333, 0.1667, 0.1747], ["N", 0.5, 0.5, 0.1747], ["N", 0.6667, 0.8333, 0.1747], ["N", 0.5, 0.0, 0.1747], ["N", 0.6667, 0.3333, 0.1747], ["N", 0.8333, 0.6667, 0.1747], ["N", 0.8333, 0.1667, 0.1747], ["Ga", 0.0, 0.5, 0.2153], ["Ga", 0.1667, 0.8333, 0.2153], ["Ga", 0.0, 0.0, 0.2153], ["Ga", 0.1667, 0.3333, 0.2153], ["Ga", 0.3333, 0.6667, 0.2153], ["Ga", 0.3333, 0.1667, 0.2153], ["Ga", 0.5, 0.5, 0.2153], ["Ga", 0.6667, 0.8333, 0.2153], ["Ga", 0.5, 0.0, 0.2153], ["Ga", 0.6667, 0.3333, 0.2153], ["Ga", 0.8333, 0.6667, 0.2153], ["Ga", 0.8333, 0.1667, 0.2153], ["N", 0.1667, 0.6667, 0.2285], ["N", 0.3333, 1.0, 0.2285], ["N", 0.1667, 0.1667, 0.2285], ["N", 0.3333, 0.5, 0.2285], ["N", 0.5, 0.8333, 0.2285], ["N", 0.5, 0.3333, 0.2285], ["N", 0.6667, 0.6667, 0.2285], ["N", 0.8333, 1.0, 0.2285], ["N", 0.6667, 0.1667, 0.2285], ["N", 0.8333, 0.5, 0.2285], ["N", 0.0, 0.8333, 0.2285], ["N", 1.0, 0.3333, 0.2285], ["H", 0.3333, 1.0, 0.2497], ["H", 0.1667, 0.1667, 0.2497], ["H", 0.3333, 0.5, 0.2497], ["H", 0.5, 0.8333, 0.2497], ["H", 0.6667, 0.6667, 0.2497], ["H", 0.6667, 0.1667, 0.2497], ["H", 0.8333, 0.5, 0.2497], ["H", 0.0, 0.8333, 0.2497], ["H", 1.0, 0.3333, 0.2497], ["B", 0.6969, 0.6148, 0.6369], ["B", 0.9217, 0.8042, 0.7709], ["B", 0.4455, 0.518, 0.6516], ["Al", 0.3425, 0.6633, 0.8541], ["O", 0.3951, 0.6066, 0.8821], ["B", 0.5398, 0.1072, 0.6652], ["O", 0.6802, 0.273, 0.8195], ["B", 0.6391, 0.4112, 0.8775], ["B", 0.3182, 0.4453, 0.9494], ["B", 0.3858, 0.2192, 0.6652], ["B", 0.6531, 0.5294, 0.8323], ["O", 0.2045, 0.8587, 0.9613], ["O", 0.0126, 0.5111, 0.6163], ["O", 0.6787, 0.8199, 0.9612], ["O", 0.1783, 0.3786, 0.9617], ["O", 0.1427, 0.2479, 0.6192], ["O", 0.0832, 0.0608, 0.6978], ["O", 0.7083, 0.5601, 0.8057], ["B", 0.3819, 0.2682, 0.8699], ["B", 0.8246, 0.9695, 0.6293], ["O", 0.6669, 0.144, 0.7353], ["B", 0.4102, 0.491, 0.7444], ["B", 0.0513, 0.5219, 0.6727], ["B", 0.0589, 0.3892, 0.9489], ["O", 0.4518, 0.8431, 0.8542], ["N", 0.4475, 0.5196, 0.682], ["B", 0.0732, 0.6497, 0.6304], ["Al", 0.1779, 0.9958, 0.9455], ["O", 0.011, 0.461, 0.9628], ["O", 0.6624, 0.2958, 0.619], ["Al", 0.2684, 0.4947, 0.7915], ["Al", 0.0191, 0.3946, 0.8346], ["B", 0.6846, 0.2507, 0.7922], ["N", 0.657, 0.1148, 0.6496], ["B", 0.3062, 0.1667, 0.8217], ["O", 0.2558, 0.6052, 0.7679], ["O", 0.6999, 0.8914, 0.6167], ["B", 0.3619, 0.0555, 0.6281], ["O", 0.7254, 0.6838, 0.928], ["B", 0.9734, 0.0858, 0.9511], ["N", 0.6927, 0.4521, 0.8494], ["B", 0.2916, 0.8071, 0.9498], ["N", 0.3873, 0.5884, 0.7285], ["B", 0.3271, 0.6623, 0.7449], ["O", 0.9628, 0.5116, 0.8856], ["B", 0.1662, 0.8467, 0.855], ["B", 0.6427, 0.7344, 0.9384], ["B", 0.4812, 0.8254, 0.6736], ["O", 0.5029, 0.3556, 0.8844], ["N", 0.9209, 0.8022, 0.6978], ["O", 0.62, 0.8941, 0.6741], ["O", 0.2597, 0.072, 0.6143], ["O", 0.9073, 0.4632, 0.8302], ["O", 0.3167, 0.718, 0.964], ["O", 0.3732, 0.4464, 0.77], ["B", 0.8112, 0.1436, 0.867], ["O", 0.4106, 0.8778, 0.6575], ["O", 0.1493, 0.9694, 0.9114], ["O", 0.9178, 0.1444, 0.9677], ["B", 0.0803, 0.6069, 0.8722], ["O", 0.5855, 0.2531, 0.9643], ["O", 0.2511, 0.082, 0.8016], ["O", 0.4026, 0.9652, 0.6148], ["O", 0.453, 0.1005, 0.9279], ["O", 0.5939, 0.6891, 0.7965], ["O", 0.9819, 0.1055, 0.9236], ["B", 0.7946, 0.6827, 0.6885], ["B", 0.6381, 0.4819, 0.7263], ["O", 0.5455, 0.1055, 0.6931], ["B", 0.8673, 0.5279, 0.9009], ["B", 0.3291, 0.8836, 0.7513], ["O", 0.1303, 0.7458, 0.8753], ["O", 0.0373, 0.0118, 0.9626], ["O", 0.5286, 0.7065, 0.9231], ["O", 0.859, 0.2611, 0.6186], ["B", 0.7873, 0.4026, 0.7518], ["O", 0.9874, 0.8336, 0.7948], ["N", 0.5477, 0.5482, 0.6299], ["O", 0.7268, 0.5718, 0.7073], ["O", 0.2729, 0.1837, 0.888], ["O", 0.4681, 0.31, 0.6843], ["O", 0.7942, 0.6256, 0.6182], ["B", 0.8327, 0.6669, 0.9372], ["O", 0.7665, 0.1148, 0.6938], ["B", 0.5479, 0.9583, 0.8673], ["O", 0.0531, 0.9262, 0.6573], ["O", 0.7423, 0.6707, 0.6626], ["O", 0.3312, 0.145, 0.962], ["O", 0.1511, 0.5568, 0.8559], ["B", 0.6624, 0.1203, 0.7075], ["O", 0.1853, 0.8228, 0.8288], ["N", 0.4254, 0.1264, 0.6524], ["O", 0.6828, 0.0378, 0.8577], ["O", 0.4276, 0.4583, 0.964], ["B", 0.6955, 0.6564, 0.7903], ["N", 0.2433, 0.2107, 0.6594], ["O", 0.0635, 0.521, 0.7], ["O", 0.3829, 0.6074, 0.8214], ["O", 0.9082, 0.6363, 0.9186], ["B", 0.5541, 0.0994, 0.753], ["O", 0.9114, 0.2331, 0.8501], ["B", 0.4159, 0.3904, 0.6984], ["O", 0.5787, 0.1332, 0.7805], ["O", 0.2314, 0.849, 0.7703], ["O", 0.1135, 0.764, 0.6158], ["B", 0.77, 0.3986, 0.8329], ["O", 0.843, 0.0413, 0.6529], ["O", 0.8373, 0.1505, 0.8953], ["B", 0.9758, 0.7801, 0.7239], ["B", 0.4142, 0.6065, 0.699], ["B", 0.4198, 0.6012, 0.9086], ["Al", 0.1132, 0.0664, 0.6351], ["O", 0.9917, 0.8587, 0.7461], ["B", 0.4647, 0.1725, 0.9512], ["B", 0.2347, 0.316, 0.6407], ["O", 0.7781, 0.7174, 0.7678], ["B", 0.4396, 0.9861, 0.9137], ["B", 0.1982, 0.0412, 0.8874], ["O", 0.0084, 0.3328, 0.9238], ["O", 0.0819, 0.641, 0.6581], ["B", 0.189, 0.1879, 0.6903], ["B", 0.0173, 0.9316, 0.6835], ["O", 0.4214, 0.0214, 0.7442], ["O", 0.7285, 0.4296, 0.8988], ["O", 0.5115, 0.0117, 0.8901], ["O", 0.8941, 0.4424, 0.7335], ["O", 0.0215, 0.6855, 0.7239], ["B", 0.943, 0.1996, 0.9133], ["O", 0.7927, 0.348, 0.7761], ["O", 0.8774, 0.6847, 0.9637], ["B", 0.7159, 0.22, 0.6301], ["O", 0.3931, 0.7024, 0.6851], ["O", 0.5653, 0.5783, 0.8402], ["O", 0.4911, 0.4401, 0.7267], ["O", 0.1814, 0.974, 0.8625], ["B", 0.9575, 0.3857, 0.6315], ["O", 0.671, 0.4144, 0.7454], ["O", 0.1216, 0.3877, 0.8091], ["O", 0.3574, 0.7271, 0.6181], ["O", 0.9505, 0.9885, 0.6158], ["B", 0.5173, 0.6288, 0.8199], ["Al", 0.1676, 0.8967, 0.7983], ["B", 0.9927, 0.5532, 0.7198], ["N", 0.3716, 0.2585, 0.841], ["B", 0.3889, 0.8466, 0.6305], ["O", 0.3524, 0.8551, 0.9245], ["O", 0.3528, 0.7906, 0.736], ["O", 0.9947, 0.3942, 0.658], ["B", 0.7252, 0.0407, 0.6677], ["O", 0.3085, 0.4547, 0.6398], ["O", 0.2687, 0.2959, 0.7067], ["O", 0.3196, 0.4849, 0.9233]]}, "structure_after_r2scan": {"lattice_angstrom": [[9.567, 5.524, 0.0], [-9.567, 5.524, 0.0], [0.0, 0.0, 48.26]], "sites_fractional": [["Ga", 0.0018, 0.5042, 0.5772], ["Ga", 0.16, 0.828, 0.5808], ["Ga", 0.9901, 0.9977, 0.5784], ["Ga", 0.1688, 0.3301, 0.5825], ["Ga", 0.3359, 0.6738, 0.5824], ["Ga", 0.3259, 0.1609, 0.5786], ["Ga", 0.5095, 0.5147, 0.5906], ["Ga", 0.67, 0.8415, 0.5809], ["Ga", 0.4912, 0.9979, 0.5784], ["Ga", 0.6655, 0.3352, 0.5824], ["Ga", 0.8283, 0.6651, 0.5823], ["Ga", 0.835, 0.1757, 0.5794], ["N", 0.1699, 0.6679, 0.5666], ["N", 0.3252, 0.9955, 0.5657], ["N", 0.1621, 0.1646, 0.5671], ["N", 0.3368, 0.5026, 0.5723], ["N", 0.5016, 0.8368, 0.5675], ["N", 0.4964, 0.3371, 0.5714], ["N", 0.6638, 0.67, 0.5691], ["N", 0.832, 0.0096, 0.566], ["N", 0.6627, 0.1657, 0.5681], ["N", 0.8313, 0.4992, 0.5676], ["N", 0.9948, 0.8317, 0.5681], ["N", 0.0063, 0.3369, 0.5679], ["Ga", 0.1685, 0.6677, 0.5268], ["Ga", 0.3318, 0.999, 0.5262], ["Ga", 0.1659, 0.1667, 0.5269], ["Ga", 0.3355, 0.5008, 0.5296], ["Ga", 0.5005, 0.8334, 0.5274], ["Ga", 0.5002, 0.3359, 0.5292], ["Ga", 0.6653, 0.6661, 0.5287], ["Ga", 0.8325, 0.0007, 0.5265], ["Ga", 0.6661, 0.1667, 0.5274], ["Ga", 0.8322, 0.5002, 0.5274], ["Ga", 0.999, 0.8322, 0.5276], ["Ga", 0.0017, 0.3335, 0.5271], ["N", 0.0, 0.5, 0.5143], ["N", 0.1667, 0.8333, 0.5143], ["N", 0.0, 0.0, 0.5143], ["N", 0.1667, 0.3333, 0.5143], ["N", 0.3333, 0.6667, 0.5143], ["N", 0.3333, 0.1667, 0.5143], ["N", 0.5, 0.5, 0.5143], ["N", 0.6667, 0.8333, 0.5143], ["N", 0.5, 0.0, 0.5143], ["N", 0.6667, 0.3333, 0.5143], ["N", 0.8333, 0.6667, 0.5143], ["N", 0.8333, 0.1667, 0.5143], ["Ga", 0.0, 0.5, 0.4738], ["Ga", 0.1667, 0.8333, 0.4738], ["Ga", 0.0, 0.0, 0.4738], ["Ga", 0.1667, 0.3333, 0.4738], ["Ga", 0.3333, 0.6667, 0.4738], ["Ga", 0.3333, 0.1667, 0.4738], ["Ga", 0.5, 0.5, 0.4738], ["Ga", 0.6667, 0.8333, 0.4738], ["Ga", 0.5, 0.0, 0.4738], ["Ga", 0.6667, 0.3333, 0.4738], ["Ga", 0.8333, 0.6667, 0.4738], ["Ga", 0.8333, 0.1667, 0.4738], ["N", 0.1667, 0.6667, 0.4605], ["N", 0.3333, 1.0, 0.4605], ["N", 0.1667, 0.1667, 0.4605], ["N", 0.3333, 0.5, 0.4605], ["N", 0.5, 0.8333, 0.4605], ["N", 0.5, 0.3333, 0.4605], ["N", 0.6667, 0.6667, 0.4605], ["N", 0.8333, 1.0, 0.4605], ["N", 0.6667, 0.1667, 0.4605], ["N", 0.8333, 0.5, 0.4605], ["N", 0.0, 0.8333, 0.4605], ["N", 1.0, 0.3333, 0.4605], ["Ga", 0.1667, 0.6667, 0.4199], ["Ga", 0.3333, 1.0, 0.4199], ["Ga", 0.1667, 0.1667, 0.4199], ["Ga", 0.3333, 0.5, 0.4199], ["Ga", 0.5, 0.8333, 0.4199], ["Ga", 0.5, 0.3333, 0.4199], ["Ga", 0.6667, 0.6667, 0.4199], ["Ga", 0.8333, 1.0, 0.4199], ["Ga", 0.6667, 0.1667, 0.4199], ["Ga", 0.8333, 0.5, 0.4199], ["Ga", 0.0, 0.8333, 0.4199], ["Ga", 1.0, 0.3333, 0.4199], ["N", 0.0, 0.5, 0.4067], ["N", 0.1667, 0.8333, 0.4067], ["N", 0.0, 0.0, 0.4067], ["N", 0.1667, 0.3333, 0.4067], ["N", 0.3333, 0.6667, 0.4067], ["N", 0.3333, 0.1667, 0.4067], ["N", 0.5, 0.5, 0.4067], ["N", 0.6667, 0.8333, 0.4067], ["N", 0.5, 0.0, 0.4067], ["N", 0.6667, 0.3333, 0.4067], ["N", 0.8333, 0.6667, 0.4067], ["N", 0.8333, 0.1667, 0.4067], ["Ga", 0.0, 0.5, 0.3661], ["Ga", 0.1667, 0.8333, 0.3661], ["Ga", 0.0, 0.0, 0.3661], ["Ga", 0.1667, 0.3333, 0.3661], ["Ga", 0.3333, 0.6667, 0.3661], ["Ga", 0.3333, 0.1667, 0.3661], ["Ga", 0.5, 0.5, 0.3661], ["Ga", 0.6667, 0.8333, 0.3661], ["Ga", 0.5, 0.0, 0.3661], ["Ga", 0.6667, 0.3333, 0.3661], ["Ga", 0.8333, 0.6667, 0.3661], ["Ga", 0.8333, 0.1667, 0.3661], ["N", 0.1667, 0.6667, 0.3529], ["N", 0.3333, 1.0, 0.3529], ["N", 0.1667, 0.1667, 0.3529], ["N", 0.3333, 0.5, 0.3529], ["N", 0.5, 0.8333, 0.3529], ["N", 0.5, 0.3333, 0.3529], ["N", 0.6667, 0.6667, 0.3529], ["N", 0.8333, 1.0, 0.3529], ["N", 0.6667, 0.1667, 0.3529], ["N", 0.8333, 0.5, 0.3529], ["N", 0.0, 0.8333, 0.3529], ["N", 1.0, 0.3333, 0.3529], ["H", 0.3333, 1.0, 0.3317], ["H", 0.1667, 0.1667, 0.3317], ["H", 0.3333, 0.5, 0.3317], ["H", 0.5, 0.8333, 0.3317], ["H", 0.6667, 0.6667, 0.3317], ["H", 0.6667, 0.1667, 0.3317], ["H", 0.8333, 0.5, 0.3317], ["H", 0.0, 0.8333, 0.3317], ["H", 1.0, 0.3333, 0.3317], ["Ga", 0.9985, 0.4951, 0.9991], ["Ga", 0.1667, 0.8299, 0.9993], ["Ga", 0.0022, 0.9998, 0.0006], ["Ga", 0.1672, 0.3383, 0.0004], ["Ga", 0.3291, 0.6714, 0.9999], ["Ga", 0.3374, 0.1707, 0.0006], ["Ga", 0.492, 0.4962, 0.0001], ["Ga", 0.6712, 0.8286, 0.9986], ["Ga", 0.505, 0.0003, 0.0063], ["Ga", 0.6616, 0.3279, 0.9991], ["Ga", 0.8334, 0.6644, 0.9994], ["Ga", 0.8468, 0.1603, 0.0009], ["N", 0.1607, 0.6651, 0.0136], ["N", 0.3358, 0.0001, 0.0133], ["N", 0.1705, 0.171, 0.0127], ["N", 0.3311, 0.5068, 0.0139], ["N", 0.5045, 0.8322, 0.0129], ["N", 0.4998, 0.3339, 0.014], ["N", 0.6638, 0.6594, 0.0126], ["N", 0.8332, 0.9902, 0.0148], ["N", 0.6766, 0.1655, 0.0124], ["N", 0.8301, 0.4929, 0.0121], ["N", 0.0038, 0.834, 0.013], ["N", 0.0013, 0.3322, 0.0146], ["Ga", 0.1652, 0.6661, 0.0537], ["Ga", 0.3319, 0.9998, 0.0543], ["Ga", 0.1669, 0.1678, 0.0536], ["Ga", 0.333, 0.5009, 0.0538], ["Ga", 0.501, 0.8312, 0.0541], ["Ga", 0.5002, 0.3341, 0.0539], ["Ga", 0.6664, 0.6655, 0.0532], ["Ga", 0.833, 0.9983, 0.0543], ["Ga", 0.6702, 0.1687, 0.054], ["Ga", 0.8333, 0.4991, 0.0529], ["Ga", 0.0003, 0.8333, 0.0535], ["Ga", 0.0007, 0.3339, 0.0542], ["N", 0.0, 0.5, 0.0671], ["N", 0.1667, 0.8333, 0.0671], ["N", 0.0, 0.0, 0.0671], ["N", 0.1667, 0.3333, 0.0671], ["N", 0.3333, 0.6667, 0.0671], ["N", 0.3333, 0.1667, 0.0671], ["N", 0.5, 0.5, 0.0671], ["N", 0.6667, 0.8333, 0.0671], ["N", 0.5, 0.0, 0.0671], ["N", 0.6667, 0.3333, 0.0671], ["N", 0.8333, 0.6667, 0.0671], ["N", 0.8333, 0.1667, 0.0671], ["Ga", 0.0, 0.5, 0.1076], ["Ga", 0.1667, 0.8333, 0.1076], ["Ga", 0.0, 0.0, 0.1076], ["Ga", 0.1667, 0.3333, 0.1076], ["Ga", 0.3333, 0.6667, 0.1076], ["Ga", 0.3333, 0.1667, 0.1076], ["Ga", 0.5, 0.5, 0.1076], ["Ga", 0.6667, 0.8333, 0.1076], ["Ga", 0.5, 0.0, 0.1076], ["Ga", 0.6667, 0.3333, 0.1076], ["Ga", 0.8333, 0.6667, 0.1076], ["Ga", 0.8333, 0.1667, 0.1076], ["N", 0.1667, 0.6667, 0.1209], ["N", 0.3333, 1.0, 0.1209], ["N", 0.1667, 0.1667, 0.1209], ["N", 0.3333, 0.5, 0.1209], ["N", 0.5, 0.8333, 0.1209], ["N", 0.5, 0.3333, 0.1209], ["N", 0.6667, 0.6667, 0.1209], ["N", 0.8333, 1.0, 0.1209], ["N", 0.6667, 0.1667, 0.1209], ["N", 0.8333, 0.5, 0.1209], ["N", 0.0, 0.8333, 0.1209], ["N", 1.0, 0.3333, 0.1209], ["Ga", 0.1667, 0.6667, 0.1614], ["Ga", 0.3333, 1.0, 0.1614], ["Ga", 0.1667, 0.1667, 0.1614], ["Ga", 0.3333, 0.5, 0.1614], ["Ga", 0.5, 0.8333, 0.1614], ["Ga", 0.5, 0.3333, 0.1614], ["Ga", 0.6667, 0.6667, 0.1614], ["Ga", 0.8333, 1.0, 0.1614], ["Ga", 0.6667, 0.1667, 0.1614], ["Ga", 0.8333, 0.5, 0.1614], ["Ga", 0.0, 0.8333, 0.1614], ["Ga", 1.0, 0.3333, 0.1614], ["N", 0.0, 0.5, 0.1747], ["N", 0.1667, 0.8333, 0.1747], ["N", 0.0, 0.0, 0.1747], ["N", 0.1667, 0.3333, 0.1747], ["N", 0.3333, 0.6667, 0.1747], ["N", 0.3333, 0.1667, 0.1747], ["N", 0.5, 0.5, 0.1747], ["N", 0.6667, 0.8333, 0.1747], ["N", 0.5, 0.0, 0.1747], ["N", 0.6667, 0.3333, 0.1747], ["N", 0.8333, 0.6667, 0.1747], ["N", 0.8333, 0.1667, 0.1747], ["Ga", 0.0, 0.5, 0.2153], ["Ga", 0.1667, 0.8333, 0.2153], ["Ga", 0.0, 0.0, 0.2153], ["Ga", 0.1667, 0.3333, 0.2153], ["Ga", 0.3333, 0.6667, 0.2153], ["Ga", 0.3333, 0.1667, 0.2153], ["Ga", 0.5, 0.5, 0.2153], ["Ga", 0.6667, 0.8333, 0.2153], ["Ga", 0.5, 0.0, 0.2153], ["Ga", 0.6667, 0.3333, 0.2153], ["Ga", 0.8333, 0.6667, 0.2153], ["Ga", 0.8333, 0.1667, 0.2153], ["N", 0.1667, 0.6667, 0.2285], ["N", 0.3333, 1.0, 0.2285], ["N", 0.1667, 0.1667, 0.2285], ["N", 0.3333, 0.5, 0.2285], ["N", 0.5, 0.8333, 0.2285], ["N", 0.5, 0.3333, 0.2285], ["N", 0.6667, 0.6667, 0.2285], ["N", 0.8333, 1.0, 0.2285], ["N", 0.6667, 0.1667, 0.2285], ["N", 0.8333, 0.5, 0.2285], ["N", 0.0, 0.8333, 0.2285], ["N", 1.0, 0.3333, 0.2285], ["H", 0.3333, 1.0, 0.2497], ["H", 0.1667, 0.1667, 0.2497], ["H", 0.3333, 0.5, 0.2497], ["H", 0.5, 0.8333, 0.2497], ["H", 0.6667, 0.6667, 0.2497], ["H", 0.6667, 0.1667, 0.2497], ["H", 0.8333, 0.5, 0.2497], ["H", 0.0, 0.8333, 0.2497], ["H", 1.0, 0.3333, 0.2497], ["B", 0.7067, 0.6251, 0.6376], ["B", 0.9734, 0.8561, 0.7698], ["B", 0.4554, 0.5309, 0.6522], ["Al", 0.3824, 0.6796, 0.8545], ["O", 0.4417, 0.635, 0.8837], ["B", 0.5452, 0.1174, 0.6665], ["O", 0.7188, 0.31, 0.821], ["B", 0.6867, 0.4514, 0.8778], ["B", 0.3306, 0.4559, 0.949], ["B", 0.3966, 0.2323, 0.6655], ["B", 0.714, 0.5827, 0.8333], ["O", 0.2146, 0.8662, 0.9603], ["O", 0.0157, 0.5121, 0.6169], ["O", 0.7197, 0.8363, 0.9627], ["O", 0.1903, 0.3898, 0.9614], ["O", 0.1515, 0.2611, 0.6199], ["O", 0.0848, 0.0896, 0.6978], ["O", 0.7766, 0.6212, 0.8074], ["B", 0.4299, 0.3063, 0.8705], ["B", 0.8286, 0.9751, 0.6298], ["O", 0.6979, 0.1824, 0.735], ["B", 0.4352, 0.5058, 0.7449], ["B", 0.0235, 0.518, 0.6744], ["B", 0.07, 0.3968, 0.9485], ["O", 0.4785, 0.8601, 0.8542], ["N", 0.4624, 0.5345, 0.6823], ["B", 0.0697, 0.6499, 0.6315], ["Al", 0.1929, 0.0052, 0.9439], ["O", 0.0171, 0.4628, 0.9629], ["O", 0.6606, 0.2971, 0.6191], ["Al", 0.3061, 0.5148, 0.7928], ["Al", 0.0561, 0.4154, 0.8355], ["B", 0.7227, 0.286, 0.7936], ["N", 0.6576, 0.1184, 0.6503], ["B", 0.3658, 0.2038, 0.823], ["O", 0.2944, 0.6295, 0.7706], ["O", 0.7044, 0.8944, 0.6169], ["B", 0.3658, 0.0615, 0.6292], ["O", 0.7629, 0.7108, 0.9275], ["B", 0.9859, 0.0891, 0.9508], ["N", 0.7449, 0.4981, 0.8504], ["B", 0.3057, 0.8168, 0.9494], ["N", 0.4088, 0.6017, 0.7294], ["B", 0.357, 0.6806, 0.7464], ["O", 0.0107, 0.5423, 0.8875], ["B", 0.2151, 0.8747, 0.8552], ["B", 0.6759, 0.7512, 0.9395], ["B", 0.4805, 0.8294, 0.6745], ["O", 0.5499, 0.3934, 0.8852], ["N", 0.9161, 0.8346, 0.6997], ["O", 0.6197, 0.8988, 0.6747], ["O", 0.2639, 0.0792, 0.6152], ["O", 0.9511, 0.491, 0.8318], ["O", 0.3242, 0.7248, 0.9643], ["O", 0.4052, 0.4633, 0.7707], ["B", 0.8342, 0.163, 0.866], ["O", 0.4083, 0.8801, 0.6583], ["O", 0.1777, 0.0009, 0.9098], ["O", 0.939, 0.1495, 0.9694], ["B", 0.1258, 0.6344, 0.8728], ["O", 0.5975, 0.2619, 0.9644], ["O", 0.3194, 0.114, 0.8038], ["O", 0.4053, 0.9704, 0.6155], ["O", 0.4705, 0.1134, 0.9273], ["O", 0.6316, 0.7147, 0.7954], ["O", 0.9913, 0.1108, 0.9237], ["B", 0.8047, 0.7059, 0.689], ["B", 0.6625, 0.5041, 0.7267], ["O", 0.5566, 0.122, 0.6943], ["B", 0.9141, 0.5613, 0.9013], ["B", 0.3638, 0.9029, 0.7529], ["O", 0.1772, 0.7741, 0.8758], ["O", 0.0494, 0.0131, 0.9618], ["O", 0.5508, 0.7129, 0.9281], ["O", 0.857, 0.2623, 0.6183], ["B", 0.8279, 0.4625, 0.7564], ["O", 0.0414, 0.9001, 0.7935], ["N", 0.557, 0.558, 0.6304], ["O", 0.7476, 0.5902, 0.7068], ["O", 0.32, 0.2178, 0.8882], ["O", 0.485, 0.3261, 0.6833], ["O", 0.8013, 0.6279, 0.6187], ["B", 0.8617, 0.6815, 0.937], ["O", 0.7723, 0.1204, 0.694], ["B", 0.5741, 0.9775, 0.8666], ["O", 0.0557, 0.9446, 0.6589], ["O", 0.7552, 0.688, 0.6624], ["O", 0.3435, 0.1517, 0.9616], ["O", 0.193, 0.579, 0.8573], ["B", 0.6779, 0.1403, 0.708], ["O", 0.2108, 0.8437, 0.8287], ["N", 0.4289, 0.1321, 0.6535], ["O", 0.7056, 0.0625, 0.856], ["O", 0.4358, 0.4614, 0.9641], ["B", 0.749, 0.7042, 0.7905], ["N", 0.2555, 0.2269, 0.6597], ["O", 0.0191, 0.511, 0.7018], ["O", 0.4249, 0.6265, 0.8222], ["O", 0.9526, 0.6709, 0.9192], ["B", 0.5921, 0.1301, 0.7545], ["O", 0.9419, 0.2555, 0.8511], ["B", 0.4368, 0.4073, 0.6984], ["O", 0.6208, 0.1662, 0.7819], ["O", 0.2639, 0.8688, 0.7714], ["O", 0.1162, 0.7656, 0.6169], ["B", 0.8142, 0.4345, 0.834], ["O", 0.8441, 0.0452, 0.6533], ["O", 0.8513, 0.1583, 0.8947], ["B", 0.0029, 0.8197, 0.721], ["B", 0.4263, 0.6176, 0.6998], ["B", 0.4483, 0.6185, 0.9103], ["Al", 0.1206, 0.0807, 0.6361], ["O", 0.0418, 0.8917, 0.7446], ["B", 0.4784, 0.1828, 0.9506], ["B", 0.2461, 0.3307, 0.6413], ["O", 0.829, 0.77, 0.7681], ["B", 0.4631, 0.9997, 0.9135], ["B", 0.249, 0.0751, 0.8869], ["O", 0.0212, 0.3389, 0.9237], ["O", 0.0666, 0.6385, 0.6592], ["B", 0.2018, 0.2094, 0.691], ["B", 0.0146, 0.9582, 0.6843], ["O", 0.4604, 0.0404, 0.7467], ["O", 0.7745, 0.4651, 0.8994], ["O", 0.5401, 0.0247, 0.891], ["O", 0.9513, 0.5559, 0.7448], ["O", 0.0603, 0.7386, 0.7128], ["B", 0.955, 0.2061, 0.9128], ["O", 0.8289, 0.3876, 0.7779], ["O", 0.8816, 0.6651, 0.9643], ["B", 0.7127, 0.22, 0.6303], ["O", 0.3938, 0.707, 0.6863], ["O", 0.623, 0.6284, 0.841], ["O", 0.5143, 0.4552, 0.7263], ["O", 0.257, 0.0105, 0.8635], ["B", 0.9516, 0.386, 0.6322], ["O", 0.7018, 0.4498, 0.7474], ["O", 0.1625, 0.4075, 0.8114], ["O", 0.3593, 0.7319, 0.6185], ["O", 0.9574, 0.0009, 0.6162], ["B", 0.5627, 0.6598, 0.8196], ["Al", 0.2105, 0.9303, 0.7986], ["B", 0.0125, 0.6052, 0.7203], ["N", 0.418, 0.303, 0.8417], ["B", 0.3894, 0.8505, 0.6315], ["O", 0.378, 0.8701, 0.9256], ["O", 0.3826, 0.8081, 0.737], ["O", 0.9718, 0.3915, 0.6594], ["B", 0.7259, 0.0443, 0.6684], ["O", 0.3179, 0.4692, 0.6404], ["O", 0.2894, 0.3125, 0.7074], ["O", 0.3356, 0.5037, 0.9236]]}, "definitions": "The barrier for holes is the channel's valence edge less the insulator's, and that for electrons is the insulator's conduction edge less the channel's. By our own rule, the glass's valence edge passes over one filled level for every 20 anions, which in oxides usually puts it 0.2 to 0.7 eV under the highest, and with nitrogen can put it further. Its conduction edge passes over up to as many empty levels that are spread over fewer than ten atoms.", "run_times": ["r²SCAN and HSE06 on the channel's crystal (4 atoms): 11 s on 16 vCPUs (Intel Xeon).", "melt, quench and vibrations of the glass with PET-MAD, 6 runs (136 atoms): 2,323 to 4,282 s each on 4 vCPUs (AMD EPYC).", "r²SCAN relaxation of the glass in the DFT code, 6 runs (136 atoms): 368 to 772 s each on 16 vCPUs (Intel Xeon).", "levels of the glass in the DFT code, once with HSE06 and twice with dielectric-dependent PBE0, 6 runs (136 atoms): 414 to 582 s each on 16 vCPUs (Intel Xeon).", "melt and quench of the insulator on the channel with PET-MAD, 10 runs (320 atoms): 1,264 to 1,703 s each on 16 vCPUs (AMD EPYC, Intel Xeon).", "r²SCAN relaxation of the stack in the DFT code, 10 runs (410 atoms): 531 to 2,457 s each on 16 vCPUs (Intel Xeon)."]}